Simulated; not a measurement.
{"formula": "SnN2", "space_group": "Pa-3", "property": "lattice thermal conductivity", "of": {"temperature_K": 600}, "method": {"name": "the phonons' Boltzmann equation with three-phonon, four-phonon and isotope scattering, and wave-like tunnelling between branches, on forces from r²SCAN", "program": "The DFT code, phono3py 4.13 and FourPhonon 1.3, with our own scripts for the force constants", "known_error": "In our test of r²SCAN near 300 K on 44 crystals that are bonded in three dimensions, it lay typically 13% above single crystals' measured values and 50% above polycrystals', and one in ten was off by a factor of 2."}, "notes": ["The conductivity is a mean over directions, for the perfect lattice as it is at 0 K, whether or not that survives to this temperature.", "The force constants were fitted to the forces in 62 randomly displaced supercells, with Born charges found by perturbation theory with r²SCAN.", "The strongest bonds set the cubic forces' share, which says little of a loosely held atom.", "The carriers' medians are weighted by the heat that each mode carries, and that of the free path needn't be the product of the other two. These medians follow whichever modes still carry the heat, so more scattering can raise them.", "Branches are counted from the lowest at each wavevector.", "The phonons' mesh has 729 wavevectors, and a listed mode's share of the heat is that of all its equivalent wavevectors together. The modes nearest Γ also stand for the longer waves that the mesh misses, so their shares, and those of the lowest frequencies, depend on the mesh.", "Tunnelling between branches is in the conductivity, and is left out of the shares of the heat and of the medians.", "The grains' walls are taken to scatter every phonon.", "Wavevectors q are in the reciprocal axes of the conventional cell.", "The values leave out spin–orbit coupling.", "The remaining notes are on the crystal's structure and ground state.", "The gap in r²SCAN is typically 20 to 30% too narrow, by our tests."], "structure": {"cell": {"a": 5.087}, "sites": [["Sn", "4a", 0, 0, 0], ["N", "8c", 0.4159, 0.4159, 0.4159]], "relaxed_in": "r²SCAN", "starting_structure": "a calculated one from the Open Quantum Materials Database"}, "values": {"conductivity_W_per_m_K": 25, "isotopically_pure_conductivity_W_per_m_K": 26, "conductivity_in_100_nm_grains_W_per_m_K": 12, "frequency_below_which_heat_is_carried_in_100_nm_grains_cm-1": {"50%": 134, "90%": 237}, "percent_of_heat_by_the_lowest_three_branches_in_100_nm_grains": 55, "lattice_thermal_diffusivity_mm2_per_s": 7.3, "isochoric_heat_capacity_MJ_per_m3_K": 3.37, "heat_carriers": {"median_free_path_nm": 90, "median_speed_km_per_s": 4.3, "median_lifetime_ps": 19, "percent_of_heat_capacity_that_carries_half_the_heat": 0.67}, "frequency_below_which_heat_is_carried_cm-1": {"50%": 94, "90%": 207}, "percent_of_heat_by_frequency_cm-1": {"0 to 50": 27, "50 to 75": 11, "75 to 100": 16, "100 to 125": 10, "125 to 150": 12, "150 to 175": 5, "175 to 200": 7, "200 to 225": 5, "225 to 250": 3, "over 250": 4}, "percent_of_heat_by_branch": {"1": 18, "2": 35, "3": 20, "4": 2, "5": 2, "6": 1, "7 to 36": 20}, "modes_that_carry_the_most_heat": [{"branch": 2, "at": "q = (1/9, 1/9, 0)", "equivalent_wavevectors": 12, "frequency_cm-1": 48, "speed_km_per_s": 4.5, "lifetime_ps": 130, "percent_of_heat": 8.9}, {"branch": 2, "at": "q = (1/9, 0, 0)", "equivalent_wavevectors": 6, "frequency_cm-1": 34, "speed_km_per_s": 4.5, "lifetime_ps": 220, "percent_of_heat": 8.7}, {"branch": 1, "at": "q = (1/9, 0, 0)", "equivalent_wavevectors": 6, "frequency_cm-1": 34, "speed_km_per_s": 4.5, "lifetime_ps": 200, "percent_of_heat": 8.0}, {"branch": 3, "at": "q = (1/9, 1/9, 0)", "equivalent_wavevectors": 12, "frequency_cm-1": 77, "speed_km_per_s": 7.2, "lifetime_ps": 27, "percent_of_heat": 4.6}, {"branch": 3, "at": "q = (1/9, 1/9, 1/9)", "equivalent_wavevectors": 8, "frequency_cm-1": 94, "speed_km_per_s": 7.2, "lifetime_ps": 39, "percent_of_heat": 4.0}, {"branch": 3, "at": "q = (2/9, 1/9, 1/9)", "equivalent_wavevectors": 24, "frequency_cm-1": 129, "speed_km_per_s": 6.5, "lifetime_ps": 16, "percent_of_heat": 3.5}, {"branch": 3, "at": "q = (1/9, 0, 0)", "equivalent_wavevectors": 6, "frequency_cm-1": 54, "speed_km_per_s": 7.3, "lifetime_ps": 22, "percent_of_heat": 2.4}, {"branch": 2, "at": "q = (2/9, 0, 1/9)", "equivalent_wavevectors": 12, "frequency_cm-1": 73, "speed_km_per_s": 4.1, "lifetime_ps": 44, "percent_of_heat": 1.9}], "heat_capacity_weighted_anharmonic_linewidth_percent_of_frequency": 1.5, "cubic_forces_at_classical_thermal_displacements_percent_of_harmonic": 17, "four_phonon_percent_of_heat_carrying_phonons_scattering": 5, "tunnelling_percent_of_conductivity": 1}, "ground_state": {"method": "r²SCAN", "program": "dft", "energy_above_hull_meV_per_atom": 358, "magnetic_order": "none"}, "notes_on_the_results": {"notes": ["The conductivity would be 6% higher without four-phonon scattering, and 1% lower in the relaxation-time approximation.", "Our own correction for the longest sound waves, which phono3py's mesh samples poorly, gives 14% of the conductivity.", "By the fitted force constants, the lowest optical mode at Γ is 153 cm⁻¹, with 93% of its kinetic energy on Sn; and the lowest mode of the waves that double the cell, at X, is 121 cm⁻¹, moving the atoms mostly across the wavevector, with 90% of its kinetic energy on Sn and 10% on N. A mode can be low because its atoms are heavy, so these shares needn't show which atom is held most loosely.", "A separate calculation of its harmonic spectrum, by frozen waves, found no imaginary mode at its own wavevectors."]}, "run_times": {"this_property": ["Drawing of randomly displaced supercells: 2 s on 4 vCPUs (AMD EPYC).", "r²SCAN single point, 58 runs: from 4 s (48 atoms, 12 k-points) to 35 s (60 atoms, 12 k-points) on 16 vCPUs, summing to 12 min.", "r²SCAN single point, 8 runs (36 atoms, 18 k-points): 12 to 17 s each on 4 vCPUs (AMD EPYC), summing to 2.0 min.", "r²SCAN DFPT permittivity and Born charges with their ground state (12 atoms, 108 k-points, further k-points of its own for the field's response): 6 s on 16 vCPUs (AMD EPYC).", "phono3py and FourPhonon, phonon Boltzmann transport with three-phonon scattering and randomly sampled four-phonon processes, after a fit of force constants to given forces (12 atoms, 729 three-phonon q-points): 2.1 min on 16 vCPUs (AMD EPYC).", "Together these used 3.9 vCPU-hours."]}}